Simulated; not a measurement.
{"fragment": "CH3O", "formula": "CH3O", "face": "NbSi₂(10-12)", "about": "Part of a network of reactions for the thermal atomic layer deposition of NbSi2 on itself. The slab was cut from the crystal at rev-vdW-DF2's lattice (a = 4.810, c = 6.607 Å), and is 7.6 Å thick, with its lowest 52% of atoms held and Si outermost. In rev-vdW-DF2 it had the lowest surface energy, by only 1 to 3%, of 24 endings of 6 low-index faces that aren't polar, each in its smallest cell, at chemical potentials midway between those of the film's equilibria with its two neighbouring solids. In rev-vdW-DF2's tests of this slab with Cl, CO and an adatom, a finer k-mesh than the energies' moved an energy of adsorption by up to 0.006 eV (0.5%), a wider cell (where the site was the same) by 0.01 eV (1.0%), and more held layers by 0.03 eV (2.5%), where the percentages are of those energies' mean size.", "method": "Plane-wave PAW DFT. rev-vdW-DF2 made the structures and vibrations, from starts that learned potentials proposed, and r²SCAN+rVV10, optB88-vdW and RPBE are single points on those structures. optB88-vdW is close kin to rev-vdW-DF2, so their agreement shows little, and RPBE has no dispersion, so it binds large fragments too weakly. A star marks what is adsorbed. Each fragment is alone in its cell on a clean face, where a film that grows is crowded and rough. Energies are electronic, with no zero-point energy unless they say so. The slab is Nb27Si60, with its lowest 45 atoms held, in a cell of 1.53 nm² by 25 Å, with a dipole correction. Its k-mesh is 2×2 shifted for structures and 3×3 shifted for energies, which are extrapolated from a Gaussian smearing of 0.2 eV. Each energy had a search for lower electronic states. rev-vdW-DF2's also tested for a magnet, and the other methods have spin only where it found one. Free molecules and solids were relaxed in rev-vdW-DF2 too, in cells and meshes of their own, and each method has one cutoff for them and the slab. Atoms count as bonded within 1.22 times the sum of their covalent radii plus 0.1 Å, and hollows of different stacking aren't told apart. Wavenumbers are with the slab held still, so by the reduced mass the stretch of a bond to one of its atoms is too low, by up to about half where that atom is much the lighter.", "search": "The learned potential PET-MAD relaxed 40 starts, which were made by docking it at random sites. It then tried 16 changes to the lowest. Another learned potential relaxed 96 more starts. DFT relaxed 5 of the proposed structures.", "known_errors": ["Against 9 binding energies of H, O and small molecules on Ru, Rh and Ir, derived from measurements, the mean absolute error was 0.33 eV (29% of the mean size) in rev-vdW-DF2, 0.49 (43%) in r²SCAN+rVV10, 0.33 (29%) in optB88-vdW and 0.29 (25%) in RPBE. In rev-vdW-DF2, all of them were too strong. RPBE's error is mostly that of NH₃ and two alkanes, which it binds too weakly or not at all. In rev-vdW-DF2, 7 differences between them of over 0.2 eV (0.61 on average) were 25% off, and 100% had the right sign. So rev-vdW-DF2 missed our pass mark (0.2 eV and 25%, with differences under 50% off and 85% right in sign). Trends between faces are barely tested. No measured case had a halogen, a precursor or a large ligand, or was on Mo or a compound.", "A random 75 early fragments were searched again, about three times as hard and from another seed. In rev-vdW-DF2 that found a state over 0.1 eV lower (3% of a mean formation energy) in 6 of them, by at most 0.8 eV. The larger ones among them had had about 50 to 65 starts on PET-MAD, where later ones have 112."], "first_starts_that_became_something_else_on_PET-MAD": {"HCHO* + H*": 1}, "formation_energy_eV": {"reaction": "CH4(g) + H2O(g) → CH3O* + 1.5 H2(g)", "rev-vdW-DF2": -0.29, "r²SCAN+rVV10": -0.29, "optB88-vdW": -0.37, "RPBE": 0.45, "range": "0.82 eV, 234% of their mean size (0.08 eV without RPBE)", "signs": "differ, but only by RPBE's"}, "in_rev-vdW-DF2": {"bonded": "O to 1 Nb and 1 Si", "bonds_to_the_slab_Å": {"O5–Si(s)": [1.73], "O5–Nb(s)": [2.24]}, "own_bonds_Å": {"C1–H2": 1.1, "C1–H3": 1.1, "C1–H4": 1.1, "C1–O5": 1.44}, "bader_charge_e": -0.79, "bader_charges_e": {"C1": 0.46, "H2": 0.03, "H3": 0.04, "H4": 0.03, "O5": -1.36}, "work_function_eV": {"clean": 4.98, "with_it": 4.53}, "d_band_centre_of_the_bonded_atoms_when_clean_eV": 0.64, "largest_move_of_a_slab_atom_Å": 0.18, "wavenumbers_cm-1": "56 125 137 209 316 470 998 1130 1151 1419 1431 1437 2934 3013 3036", "poses_and_their_eV_above_it_on_the_structures_mesh": [["O to 1 Nb and 1 Si", 0.0], ["O to 2 Nb and 1 Si", 0.27], ["O to 2 Nb", 0.29]], "structure_Å": "C1 0.00 0.00 2.39; H2 -0.94 -0.04 2.97; H3 0.67 0.77 2.80; H4 0.50 -0.98 2.42; O5 -0.31 0.37 1.03; Nb(s) 1.05 0.79 -0.70; Si(s) -1.35 -0.47 -0.06"}, "run_times": ["a search for a fragment's poses with the learned potential PET-MAD (92 atoms): 170 s on 16 vCPUs (AMD EPYC).", "relaxations with a learned potential, and not DFT (92 atoms): 15 s on one shared H100.", "rev-vdW-DF2 relaxation of a slab, 6 runs (87 to 92 atoms): 33 to 344 s each on 16 vCPUs (AMD EPYC, Intel Xeon).", "rev-vdW-DF2 single point on a slab, with a search for lower electronic states, 3 runs (87 to 92 atoms): 16 to 275 s each on 16 vCPUs (AMD EPYC).", "r²SCAN+rVV10 single point on a slab, with a search for lower electronic states, 2 runs (87 to 92 atoms): 89 to 134 s each on 16 vCPUs (AMD EPYC).", "optB88-vdW single point on a slab, with a search for lower electronic states, 2 runs (87 to 92 atoms): 48 to 65 s each on 16 vCPUs (AMD EPYC).", "RPBE single point on a slab, with a search for lower electronic states, 2 runs (87 to 92 atoms): 24 to 54 s each on 16 vCPUs (AMD EPYC).", "rev-vdW-DF2 force constants of an adsorbate by finite differences in the DFT code (92 atoms): 540 s on 16 vCPUs (AMD EPYC)."]}